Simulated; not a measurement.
{"formula": "C14H14CdN4O4", "space_group": "Iba2", "property": "refractive index and optical absorption", "method": {"name": "r²SCAN+rVV10 by independent particles, moved to HSE06's gap, without excitons, local fields, phonons or spin–orbit coupling", "program": "dft", "known_error": "In our tests on 54 crystals with direct gaps over 1.2 eV, it missed the refractive index measured below the gap by 3% on average, while Abbe numbers were about a quarter too high, and absorption near the edge was often only half the measured."}, "notes": ["Local fields would lower the index and the absorption most for light polarised perpendicular to its chains.", "The onsets share the error of HSE06's gap. In our tests on 150 semiconductors to which it gave 1 to 4 eV, HSE06 missed the measured gap by 0.3 eV on average, and was up to about 1 eV too narrow in ionic ones.", "The remaining notes are on the crystal's structure and ground state.", "The gap in r²SCAN+rVV10 is typically 20 to 30% too narrow, by our tests."], "values": {"refractive_index_at_long_wavelengths": 1.85, "electronic_permittivity": 3.41, "refractive_index_at_589_nm": 1.93, "refractive_index_at_589_nm_by_polarisation": {"along a": 1.8, "along b": 2.25, "along c": 1.68}, "birefringence_at_long_wavelengths": 0.464, "birefringence_at_589_nm": 0.573, "abbe_number": 13, "onset_of_direct_absorption_at_1_per_μm_eV": 3.92, "onset_above_band_gap_eV": 0.01, "onset_of_direct_absorption_at_10_per_μm_eV": 3.93, "direct_absorption_at_589_nm_per_μm": 0, "efficiency_of_an_ideal_solar_cell_0.5_μm_thick_by_direct_absorption_percent": 0.1}, "structure": {"cell": {"a": 11.687, "b": 17.653, "c": 6.847}, "sites": [["Cd", "4a", 0, 0, 0.0062], ["C", "8c", 0.0399, 0.2803, 0.0399], ["C", "8c", 0.0537, 0.3578, 0.0378], ["C", "8c", 0.0985, 0.1513, 0.1225], ["C", "8c", 0.122, 0.2328, 0.125], ["C", "8c", 0.1503, 0.3914, 0.1242], ["C", "8c", 0.2206, 0.2656, 0.2042], ["C", "8c", 0.2349, 0.3435, 0.2041], ["O", "8c", 0.0244, 0.1251, 0.0072], ["O", "8c", 0.128, 0.0305, 0.2576], ["N", "8c", 0.1571, 0.1056, 0.2419], ["N", "8c", 0.1601, 0.4686, 0.1359], ["H", "8c", -0.0112, 0.3933, 0.9712], ["H", "8c", 0.0357, 0.2551, 0.476], ["H", "8c", 0.1195, 0.4984, 0.0309], ["H", "8c", 0.1982, 0.1271, 0.3599], ["H", "8c", 0.1875, 0.1318, 0.7638], ["H", "8c", 0.2383, 0.4897, 0.1752], ["H", "8c", 0.2112, 0.2694, 0.7627]], "relaxed_in": "r²SCAN+rVV10", "starting_structure": "a measured one from the Crystallography Open Database"}, "ground_state": {"method": "r²SCAN+rVV10", "program": "dft", "energy_above_hull_meV_per_atom": 239, "magnetic_order": "none"}, "notes_on_the_results": {"notes": ["Every transition is moved up by 0.84 eV, which makes the least direct gap 3.92 eV, as in HSE06. That is also its band gap, to within 0.02 eV.", "The transition across r²SCAN+rVV10's least direct gap, at Γ, is weak: its Kane energy 2|p|²/m is 0.04 eV, as a mean over polarisations (0.13 along a, 0.00 along b and 0.00 along c). The first transition at that point whose mean Kane energy is 1 eV or more lies 0.03 eV higher. But absorption is strong just above that gap, so the transition across the least direct gap doesn't describe the edge.", "The polarisations' onsets lie close together: their spread, from where one reaches 1 per μm to where all do, is 0.06 eV.", "Up to 11 eV, the mean ε₂, smoothed by 0.1 eV, has 5 peaks, of which the lowest in energy and the most prominent are 6.1 at 4.2 eV, 1.9 at 5.8 eV, 3.6 at 6.3 eV and 1.4 at 8.1 eV."]}, "run_times": {"this_property": ["HSE06 single point with band energies (74 atoms, 16 k-points, bands at 7 k-points): 60 s on 32 vCPUs (AMD EPYC).", "r²SCAN+rVV10 single point with independent-particle optics (74 atoms, 24 k-points, 12-point k-mesh for the optics, 308 bands, k·p interpolation between the k-points): 61 s on 16 vCPUs (AMD EPYC).", "r²SCAN+rVV10 single point with independent-particle optics (74 atoms, 24 k-points, 1 k-point for the optics, 102 empty bands): 51 s on 16 vCPUs (AMD EPYC).", "Together these used 62 vCPU-minutes."]}}